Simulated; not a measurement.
{"formula": "FrLuPo2", "space_group": "R-3m", "property": "electric field gradients and quadrupole couplings", "method": {"name": "r²SCAN+rVV10", "program": "dft", "known_error": "In our tests on 74 crystals, 83 quadrupole couplings of various elements lay typically 10% from the measured ones, and within 25% four times in five, though small ones can be far off."}, "notes": ["The gradients are for atoms at rest. Vzz is the tensor's principal value of largest size. A coupling is the size of eQVzz/h, for the isotope's tabulated quadrupole moment Q (Stone, IAEA, INDC(NDS)-0833, 2021).", "Spin–orbit coupling is left out, which can move the gradients at and beside Lu and Po. In our tests it moved some heavy elements' by next to nothing, and Bi's in Bi₂Se₃ by over half.", "We haven't compared a gradient at Fr and Po with measurement, so the known error doesn't cover it.", "The remaining notes are on the crystal's structure and ground state.", "Nearly all the compounds of Fr and Po from which the hull is built are copies of like elements' compounds, so a missing competing phase is likelier than usual.", "The ground state's two gaps alone don't show whether spin–orbit coupling has inverted the bands.", "Without spin–orbit coupling, the gap in r²SCAN+rVV10 of a compound of Pb, Bi or Po can be far wider than the real one, as it is in PbTe and Bi₂Te₃.", "With spin–orbit coupling a gap in r²SCAN+rVV10 is usually too narrow, unless the bands are inverted, so it needn't be nearer the real one than the gap without."], "values": {"sites": {"Fr": {"Vzz_1e21_V_per_m2": -26.9, "asymmetry": 0.0}, "Lu": {"Vzz_1e21_V_per_m2": 0.2, "asymmetry": 0.0, "Vzz_axis": "along c", "isotope": "175Lu", "quadrupole_coupling_size_MHz": 16.9, "highest_NQR_line_MHz": 3.61}, "Po": {"Vzz_1e21_V_per_m2": -1.76, "asymmetry": 0.0}}}, "structure": {"cell": {"a": 4.536, "c": 27.567}, "sites": [["Fr", "3a", 0, 0, 0], ["Lu", "3b", 0, 0, 0.5], ["Po", "6c", 0, 0, 0.2289]], "relaxed_in": "r²SCAN+rVV10", "starting_structure": "a guess, made by putting other elements into another crystal's structure, with its cell estimated from like compounds, by learned potentials and a fit to DFT's volumes"}, "ground_state": {"method": "r²SCAN+rVV10", "program": "dft", "energy_above_hull_meV_per_atom": 0, "magnetic_order": "none"}, "run_times": {"this_property": ["r²SCAN+rVV10 single point with electric field gradients (4 atoms, 256 k-points): 14 s on 4 vCPUs (AMD EPYC)."]}}